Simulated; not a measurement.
{"formula": "CaAg2SnS4", "space_group": "I-42m", "property": "phonon spectrum", "method": {"name": "harmonic phonons by finite displacements in r²SCAN+rVV10", "program": "Our DFT code for the forces and phonopy 4.13 for the interpolation, with our own scripts for the force constants and sums", "known_error": "In our tests of r²SCAN, 11 of 136 crystals with a measured structure had an imaginary mode, and in 7 crystals whose lowest mode was at 20i to 73i cm⁻¹, VASP's lay within 9 cm⁻¹ of it."}, "notes": ["The force constants are from frozen waves at 4 distinct wavevectors, on a superlattice that is at least 12 Å across.", "The LO–TO splitting is from Born charges and ε∞ found by perturbation theory in our DFT code with r²SCAN.", "The optical frequencies at Γ are without the shift of the longitudinal modes.", "The zone's boundary is listed only where a wave doubles the cell.", "The dispersion's lines are in the reciprocal axes of the conventional cell, and run from Γ up to the wave that doubles the primitive cell. A point with * is interpolated, which is least sure for the lowest branches, and can make a real mode imaginary. At ζ = 0 the longitudinal modes have their shift for that direction. A mode with * that lies below the lowest calculated one may be the interpolation's own error.", "A negative frequency is an imaginary one.", "Wavevectors q are in the reciprocal axes of the conventional cell.", "The values leave out spin–orbit coupling.", "The remaining notes are on the crystal's structure and ground state.", "r²SCAN+rVV10 puts Cu's and Ag's filled d levels too high, so such a compound's gap is typically 0.6 to 1.1 eV too narrow, and can close."], "caution": "Some of these results are doubtful; see the notes after them.", "structure": {"cell": {"a": 6.18, "c": 10.523}, "sites": [["Ag", "4d", 0, 0.5, 0.25], ["Ca", "2a", 0, 0, 0], ["Sn", "2b", 0, 0, 0.5], ["S", "8i", 0.2267, 0.2267, 0.3711]], "relaxed_in": "r²SCAN+rVV10", "starting_structure": "a calculated one, made by putting other elements into a structure from the Materials Project or the Crystallography Open Database and relaxing it with the learned potential PET-OMat"}, "values": {"has_imaginary_modes": true, "most_imaginary_frequency_cm-1": -27, "most_imaginary_at": "q = (1/2, 0, 1/2)", "highest_frequency_cm-1": 376, "optical_frequencies_at_gamma_cm-1": [31, 33, 33, 63, 63, 82, 100, 152, 152, 220, 223, 223, 236, 241, 243, 243, 254, 340, 341, 352, 352], "highest_longitudinal_frequency_at_gamma_cm-1": 376, "frequencies_at_zone_boundary_cm-1": {"q = (1/2, 0, 1/2)": [-27, 20, 33, 33, 52, 59, 60, 100, 104, 124, 125, 132, 197, 226, 231, 236, 245, 250, 252, 258, 346, 347, 354, 362], "q = (0, 0, 1)": [18, 29, 29, 36, 36, 47, 58, 58, 70, 102, 151, 151, 212, 227, 232, 232, 246, 246, 261, 262, 340, 350, 350, 361], "q = (1/2, 1/2, 0)": [23, 23, 30, 33, 37, 48, 53, 54, 108, 120, 128, 139, 220, 225, 235, 235, 240, 243, 252, 257, 344, 350, 351, 356]}, "dispersion_cm-1": {"(ζ, 0, 0)": {"ζ = 0": [0, 0, 0, 31, 33, 33, 63, 63, 82, 100, 152, 153, 220, 223, 235, 236, 241, 243, 254, 264, 340, 341, 352, 376], "ζ = 1/4*": [-18, 20, 22, 31, 41, 57, 62, 65, 96, 106, 143, 146, 211, 223, 233, 239, 239, 249, 251, 262, 342, 343, 352, 373], "ζ = 1/2*": [-32, 22, 34, 34, 50, 54, 61, 100, 104, 124, 127, 131, 198, 221, 234, 237, 242, 250, 257, 257, 345, 346, 353, 364], "ζ = 3/4*": [-15, 20, 32, 34, 49, 51, 60, 81, 84, 108, 145, 145, 201, 224, 235, 239, 240, 245, 259, 262, 344, 348, 354, 358], "ζ = 1": [18, 29, 29, 36, 36, 47, 58, 58, 70, 102, 151, 151, 212, 227, 232, 232, 246, 246, 261, 262, 340, 350, 350, 361]}, "(ζ, ζ, 0)": {"ζ = 0": [0, 0, 0, 31, 33, 33, 63, 63, 82, 100, 152, 153, 220, 223, 235, 236, 241, 243, 254, 264, 340, 341, 352, 376], "ζ = 1/8*": [14, 18, 30, 31, 36, 37, 61, 62, 92, 104, 147, 149, 216, 224, 234, 238, 239, 242, 254, 265, 341, 342, 352, 374], "ζ = 1/4*": [21, 27, 33, 34, 44, 51, 54, 64, 107, 116, 129, 141, 213, 225, 233, 235, 238, 243, 254, 265, 343, 344, 351, 369], "ζ = 3/8*": [23, 24, 36, 38, 41, 49, 52, 61, 110, 118, 132, 133, 219, 222, 234, 235, 236, 246, 253, 261, 344, 347, 350, 361], "ζ = 1/2": [23, 23, 30, 33, 37, 48, 53, 54, 108, 120, 128, 139, 220, 225, 235, 235, 240, 243, 252, 257, 344, 350, 351, 356]}, "(0, 0, ζ)": {"ζ = 0": [0, 0, 0, 31, 33, 33, 63, 63, 82, 103, 152, 152, 220, 223, 223, 241, 243, 243, 254, 264, 340, 352, 352, 359], "ζ = 1/4*": [10, 10, 27, 29, 33, 33, 62, 62, 78, 103, 152, 152, 219, 224, 224, 238, 243, 243, 256, 263, 340, 352, 352, 360], "ζ = 1/2*": [20, 20, 26, 34, 34, 50, 61, 61, 67, 102, 152, 152, 216, 227, 227, 233, 245, 245, 259, 262, 340, 351, 351, 360], "ζ = 3/4*": [20, 27, 27, 35, 35, 53, 59, 59, 65, 101, 151, 151, 213, 228, 231, 231, 246, 246, 261, 262, 340, 350, 350, 361], "ζ = 1": [18, 29, 29, 36, 36, 47, 58, 58, 70, 102, 151, 151, 212, 227, 232, 232, 246, 246, 261, 262, 340, 350, 350, 361]}}, "density_of_states": {"bin_width_cm-1": 20, "percent_of_modes": [2, 14, 11, 4, 2, 6, 6, 3, 0, 1, 3, 13, 14, 2, 0, 0, 0, 14, 3], "percent_imaginary": 2.4}, "mean_frequency_cm-1": null, "zero_point_energy_meV_per_atom": null, "vibrational_entropy_J_per_K_mol_atoms": null, "isochoric_heat_capacity_J_per_K_mol_atoms": null}, "ground_state": {"method": "r²SCAN+rVV10", "program": "our DFT code", "energy_above_hull_meV_per_atom": 80, "magnetic_order": "none"}, "notes_on_the_results": {"notes": ["There are imaginary modes at 1 of the 4 wavevectors that were calculated. The lowest calculated mode is 27i cm⁻¹ at q = (1/2, 0, 1/2). It has 39% of its kinetic energy on Ca, 33% on S and 24% on Ag. Ca moves furthest. So the crystal would distort at 0 K, unless zero-point motion prevents it. Heat can make such a structure stable, which harmonic phonons can't show.", "The sums over the modes don't count as values, since they need every mode to be real. With every imaginary mode, which is 2.4% of all, taken as a real one of the same size, the sums over the zone give a mean frequency of 172 cm⁻¹, a zero-point energy of 32.0 meV per atom, and at 298 K an entropy of 39.2 and a heat capacity of 23.1 J/(K·mol of atoms). The lowest gap in the spectrum runs from 153 to 197 cm⁻¹."]}, "run_times": {"this_property": ["Our DFT code, r²SCAN+rVV10 single point, 11 runs (8 atoms, 128 k-points): 8 to 15 s each on 4 vCPUs (AMD EPYC), summing to 2.4 min.", "Our DFT code, r²SCAN+rVV10 single point, 24 runs (16 atoms, 64 k-points): 8 to 25 s each on 16 vCPUs, summing to 4.2 min.", "Our DFT code, r²SCAN DFPT permittivity and Born charges with their ground state (8 atoms, 5×5×5 k-mesh, further k-points of its own for the field's response): 24 s on 16 vCPUs (Intel Xeon).", "phonopy, phonon spectrum and thermal properties from given force constants (8 atoms): 2 s on 4 vCPUs (AMD EPYC).", "phonopy, phonon density of states from given force constants (8 atoms): 2 s on 4 vCPUs (AMD EPYC).", "phonopy, phonon dispersion from given force constants (8 atoms): 2 s on 4 vCPUs (AMD EPYC).", "Together these used 83 vCPU-minutes."]}}